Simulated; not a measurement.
{"formula": "CsBr2", "space_group": "I4/mmm", "property": "effective masses", "method": {"name": "r²SCAN+rVV10 without spin–orbit coupling or phonons, as the bare bands' conductivity masses, averaged over each edge's carriers at 300 K", "program": "The DFT code and BoltzTraP2 26.3.1", "known_error": "In our tests against HSE06 with spin–orbit coupling, r²SCAN's mean masses were 8% off for the electrons of 12 semiconductors and 13% off for the holes of nine, which were mostly too light."}, "notes": ["A carrier's mass is the harmonic mean over directions.", "The distance to the next band is the least at one k-point, among the states within 0.1 eV of the edge.", "Coordinates of k are in the reciprocal axes of the conventional cell.", "The remaining notes are on the crystal's structure and ground state.", "The gap of a halide in r²SCAN+rVV10 is typically 25 to 35% too narrow, by our tests."], "structure": {"cell": {"a": 4.834, "c": 21.786}, "sites": [["Cs", "4e", 0, 0, 0.1435], ["Br", "4e", 0, 0, 0.3086], ["Br", "4e", 0, 0, 0.4425]], "relaxed_in": "r²SCAN+rVV10", "starting_structure": "a calculated one from the Alexandria database"}, "values": {"electron_mass_mₑ": 1.5, "electron_masses_by_direction_mₑ": {"in the ab plane": 7.9, "along c": 0.56}, "electron_density_of_states_mass_mₑ": 2.5, "effective_density_of_conduction_states_at_300_K_per_cm3": 1e+20, "conduction_bottom_at": "zone-boundary point k = (0, 0, 1)", "distance_to_the_next_conduction_band_eV": 2.39, "hole_mass_mₑ": 1.0, "hole_masses_by_direction_mₑ": {"in the ab plane": 8.2, "along c": 0.37}, "hole_density_of_states_mass_mₑ": 4.6, "effective_density_of_valence_states_at_300_K_per_cm3": 2.5e+20, "valence_top_at": "near k = (0.12, 0.07, 0.99)", "distance_to_the_next_valence_band_eV": 0.14}, "ground_state": {"method": "r²SCAN+rVV10", "program": "dft", "energy_above_hull_meV_per_atom": 30, "magnetic_order": "none"}, "notes_on_the_results": {"notes": ["The remaining notes are on the crystal's structure and ground state.", "The crystal's relaxation began in space group P-1 with 6 atoms in the primitive cell, and ended within 0.03 Å of the higher symmetry of space group I4/mmm."]}, "run_times": {"this_property": ["r²SCAN+rVV10 single point with band energies, 5 runs (6 atoms, 50 k-points): from 4 s (bands at 132 k-points) to 7 s (bands at 320 k-points) on 16 vCPUs (AMD EPYC), summing to 28 s.", "r²SCAN+rVV10 single point with band energies (6 atoms, 50 k-points, bands at 1 k-point): 7 s on 4 vCPUs (AMD EPYC).", "BoltzTraP2, band interpolation and Boltzmann transport (6 atoms, 4 bands, 667 irreducible k-points): 10 s on 4 vCPUs (AMD EPYC).", "Together these used 8.6 vCPU-minutes."]}}